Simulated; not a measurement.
{"material": "amorphous SiO₂/largely crystalline HfO₂ with an oxide layer of 75% Ta and 25% Mg", "family": "dipole layers between amorphous silica and largely crystalline hafnia", "design": {"dopant": "Mg", "codopant": "Ta", "share": 75}, "added_cations_1e14_per_cm2": {"Mg": 1.81, "Ta": 5.44}, "method": "Learned potentials made this structure. NEP89 quenched the two films, and PET-MAD relaxed them, and then, with every mass set to 25 u, melted the middle of the stack at 5000 K, held it at 3200 K for 4.5 ps, cooled it to 1400 K in 9 ps and then to 100 K, and relaxed it. r²SCAN at 500 eV (PAW, Γ point, dipole correction) then relaxed it for up to 12 steps, towards 0.12 eV/Å. Atoms tagged 0 stayed where the potentials put them, and those tagged 2 moved as one body. The undoped stacks' and crystalline oxides' values were calculated beforehand in the DFT code, with the same PAW files. A threshold shift is the vacuum step of a blank, which is the same stack with a layer of HfO₂, less this stack's.", "check_against_measurements": "This method missed its check: for six elements, differences between mean shifts were 0.32 V off, where 0.25 was allowed and predicting no change gives 0.44. That supports a large change's direction, and not its size. The other quantities are unchecked.", "limits": "There is no silicon channel, gate metal or fixed charge, and the layer was put at the interface by hand. The potentials have no explicit long-range electrostatics. PET-MAD's energies favour large dipoles more than r²SCAN's do, so it probably exaggerates differences between layers. The slab's free faces can set its gap. The melt's height is fixed by an assumed volume for each oxide, which the added thickness mostly repeats.", "note": "This is one small glass. Its step scatters from glass to glass by 0.6 to 1.2 V, depending on the layer, so only the mean of many is a prediction. A state's shares are as the DFT code divides it among the atoms, and another division would give other shares.", "zero_of_the_shifts": "The blank only adds HfO₂ to HfO₂, which should shift nothing, yet its vacuum step lies 0.26 ± 0.05 V from that of the stack with no layer, for an unknown cause. So the zero of these shifts is unsure by about that much, and those from the blank were mostly more negative than the measured ones. This layer's mean shift is negative from the blank and positive from the stack with no layer, so the calculation doesn't show which way it moves a threshold.", "threshold_shift_of_all_cells_V": {"mean": -0.148, "standard_error": 0.067, "cells": 127, "mean_from_the_stack_with_no_layer": 0.116}, "r2SCAN": {"vacuum_step_hafnia_less_silica_eV": -1.095, "slab_gap_eV": 3.826, "highest_filled_state_shares": {"O": 0.95, "Si": 0.02, "Hf": 0.0, "Ta": 0.01, "Mg": 0.02}, "lowest_empty_state_shares": {"O": 0.33, "Si": 0.0, "Hf": 0.12, "Ta": 0.54, "Mg": 0.0}, "threshold_shift_V": -0.682, "largest_force_left_eV_per_angstrom": 0.241, "dopants": {"Mg": {"effective_coordination_number": 3.64, "oxygen_bond_angstrom": 1.98, "share_of_its_oxygens_on_Si": 0.5, "share_of_its_oxygens_on_Hf": 0.62}, "Ta": {"effective_coordination_number": 4.74, "oxygen_bond_angstrom": 1.923, "share_of_its_oxygens_on_Si": 0.32, "share_of_its_oxygens_on_Hf": 0.57}}, "Si_O_Si_bridges": 39, "oxygens_on_one_Si": 18, "O_O_bonds": 0}, "structure_from_the_learned_potentials": {"cell_angstrom": [10.5, 10.5, 30.0], "elements": "O O Si O Si Si Si O O O O Si O O O O O O O Si O Si O Si O Si Si O O Si O Si O O O O O Si O O Si O Si Si O O Si O O O O Si Si O O O Si O Si O O O O O O O O Si O Si Si O O O O O Hf O O Hf Hf Hf O O Hf O O O O O Hf O O Hf Hf Hf Hf O O O O O Hf O Hf O O O Hf O O O O O O O Hf Hf Hf Hf Hf O Hf Hf O O O O O O Hf O O Hf O O O Hf O O Hf O O O Ta Ta O O Ta O O O O O O O Mg Mg O Ta O Ta O O O O O O Ta", "tags": "1010111001001001011010101001001001000011101110100000010011100111011000101121211111112112222112121211112112212112222211111121211111112111122111111111111111111111111111111", "positions_angstrom": [[3.706, 1.328, 10.124], [4.858, 1.587, 7.768], [4.847, 6.649, 9.671], [4.294, 5.002, 6.847], [7.29, 2.26, 12.225], [4.579, 0.82, 11.429], [1.913, 6.661, 14.27], [9.667, 4.363, 6.251], [8.791, 8.791, 8.394], [10.351, 4.667, 12.916], [9.619, 6.216, 7.914], [8.195, 3.984, 6.872], [3.964, 5.613, 10.592], [8.882, 0.385, 5.3], [7.023, 5.058, 6.516], [8.876, 5.189, 10.502], [2.601, 3.229, 6.035], [10.456, 7.576, 16.412], [5.824, 1.804, 11.673], [2.325, 1.642, 6.136], [6.973, 3.681, 16.26], [7.65, 1.052, 6.146], [1.422, 5.448, 15.222], [9.894, 7.629, 8.651], [3.556, 0.854, 12.656], [5.708, 5.776, 7.104], [1.197, 8.036, 6.375], [10.03, 9.644, 12.244], [0.794, 8.129, 7.972], [0.125, 5.529, 6.821], [5.684, 7.451, 10.751], [8.999, 10.402, 8.4], [2.305, 1.253, 7.739], [5.103, 9.816, 11.302], [0.942, 1.291, 5.393], [7.701, 0.554, 7.698], [5.988, 5.991, 8.691], [3.509, 1.893, 8.646], [4.513, 4.923, 15.904], [7.016, 3.259, 13.487], [3.613, 5.195, 12.146], [0.524, 9.231, 5.522], [7.552, 7.291, 13.765], [6.202, 8.688, 11.618], [10.367, 9.903, 14.886], [8.339, 3.732, 8.469], [10.077, 8.298, 15.013], [3.242, 3.494, 8.655], [4.696, 9.592, 7.212], [5.389, 7.23, 6.442], [7.774, 2.646, 6.093], [4.857, 0.524, 6.51], [4.173, 8.086, 7.119], [7.626, 9.161, 11.069], [3.883, 7.493, 8.613], [3.593, 0.827, 5.527], [9.027, 3.657, 9.938], [6.585, 1.38, 16.986], [9.207, 9.32, 10.92], [1.544, 5.079, 7.481], [6.196, 0.616, 5.612], [8.036, 2.849, 10.935], [1.064, 5.873, 10.665], [9.889, 7.879, 10.314], [0.556, 6.672, 5.754], [9.375, 0.134, 9.947], [0.554, 7.525, 13.887], [10.387, 0.167, 5.88], [2.803, 8.039, 6.259], [2.924, 4.26, 7.25], [1.631, 2.185, 16.813], [10.269, 0.291, 7.49], [5.122, 2.905, 21.477], [8.516, 1.128, 21.894], [6.211, 4.668, 22.876], [7.999, 7.417, 17.852], [1.936, 6.414, 23.853], [5.167, 6.427, 21.406], [9.705, 5.671, 18.763], [1.972, 6.424, 20.055], [6.51, 3.102, 18.548], [2.813, 2.401, 13.508], [6.586, 1.18, 19.553], [8.584, 8.156, 21.796], [9.622, 1.166, 23.631], [8.575, 0.333, 17.408], [0.89, 4.691, 20.478], [6.21, 1.167, 22.884], [8.408, 2.915, 23.978], [3.266, 8.166, 23.815], [7.099, 6.42, 22.258], [2.74, 1.041, 17.055], [8.589, 9.728, 19.557], [1.937, 9.911, 23.857], [4.184, 8.218, 21.982], [7.1, 2.917, 22.259], [0.33, 5.746, 17.038], [8.406, 6.41, 23.974], [7.523, 6.439, 20.212], [5.735, 5.08, 18.514], [2.812, 9.906, 22.031], [9.797, 4.191, 16.314], [9.623, 4.666, 23.618], [9.472, 2.101, 14.682], [2.062, 3.018, 20.045], [3.262, 1.164, 23.804], [0.185, 2.908, 22.915], [3.31, 8.133, 20.021], [7.1, 9.918, 22.262], [8.775, 4.726, 21.841], [2.731, 6.407, 21.975], [8.405, 9.912, 23.984], [0.184, 6.413, 22.918], [0.184, 9.912, 22.926], [6.209, 8.168, 22.885], [0.897, 4.661, 24.691], [4.268, 4.673, 21.998], [4.197, 1.12, 21.993], [2.984, 9.936, 19.115], [9.408, 4.097, 19.972], [4.646, 1.292, 16.358], [3.24, 1.271, 20.044], [9.622, 8.166, 23.627], [9.082, 7.75, 19.776], [3.264, 4.668, 23.803], [8.472, 8.131, 14.811], [1.042, 10.231, 19.161], [1.728, 2.703, 15.272], [0.03, 3.166, 9.877], [2.641, 6.251, 12.889], [3.812, 4.708, 17.724], [5.215, 9.926, 21.381], [0.896, 1.166, 24.7], [9.944, 0.73, 18.928], [8.594, 2.892, 18.399], [0.152, 1.654, 17.183], [3.419, 4.632, 19.942], [1.935, 2.913, 23.851], [0.895, 8.16, 24.698], [0.462, 7.634, 20.124], [8.627, 2.38, 16.438], [4.493, 2.51, 14.754], [2.605, 8.9, 17.396], [2.683, 2.947, 21.976], [6.885, 10.342, 18.39], [10.043, 5.979, 11.706], [6.338, 8.23, 13.174], [8.543, 6.945, 12.566], [3.981, 8.582, 16.275], [5.152, 7.366, 17.158], [0.108, 2.361, 19.966], [4.594, 2.837, 17.853], [8.216, 1.01, 12.725], [3.026, 7.578, 15.025], [2.001, 3.418, 17.869], [4.902, 10.136, 17.858], [1.634, 4.085, 10.265], [0.138, 3.824, 14.587], [6.893, 6.0, 14.522], [9.972, 0.658, 13.477], [4.556, 10.052, 15.289], [5.934, 4.365, 14.695], [2.164, 6.021, 18.014], [0.965, 1.614, 12.98], [7.345, 3.578, 20.328], [2.767, 3.771, 11.994], [4.836, 4.835, 13.111], [6.26, 8.674, 19.349], [6.426, 6.962, 18.588]]}, "structure_after_r2SCAN": {"cell_angstrom": [10.5, 10.5, 30.0], "elements": "O O Si O Si Si Si O O O O Si O O O O O O O Si O Si O Si O Si Si O O Si O Si O O O O O Si O O Si O Si Si O O Si O O O O Si Si O O O Si O Si O O O O O O O O Si O Si Si O O O O O Hf O O Hf Hf Hf O O Hf O O O O O Hf O O Hf Hf Hf Hf O O O O O Hf O Hf O O O Hf O O O O O O O Hf Hf Hf Hf Hf O Hf Hf O O O O O O Hf O O Hf O O O Hf O O Hf O O O Ta Ta O O Ta O O O O O O O Mg Mg O Ta O Ta O O O O O O Ta", "tags": "1010111001001001011010101001001001000011101110100000010011100111011000101121211111112112222112121211112112212112222211111121211111112111122111111111111111111111111111111", "positions_angstrom": [[3.704, 1.392, 10.144], [4.858, 1.587, 7.768], [4.869, 6.69, 9.661], [4.294, 5.002, 6.847], [7.32, 2.394, 12.233], [4.615, 0.952, 11.444], [1.97, 6.931, 14.219], [9.667, 4.363, 6.251], [8.791, 8.791, 8.394], [10.285, 4.778, 12.878], [9.619, 6.216, 7.914], [8.195, 3.984, 6.872], [3.974, 5.677, 10.583], [8.882, 0.385, 5.3], [7.023, 5.058, 6.516], [8.942, 5.323, 10.423], [2.601, 3.229, 6.035], [10.489, 7.752, 16.239], [5.878, 1.927, 11.63], [2.325, 1.642, 6.136], [7.016, 4.034, 16.303], [7.65, 1.052, 6.146], [1.525, 5.648, 15.095], [9.894, 7.629, 8.651], [3.63, 1.063, 12.698], [5.708, 5.776, 7.104], [1.197, 8.036, 6.375], [10.036, 9.788, 12.242], [0.794, 8.129, 7.972], [0.125, 5.529, 6.821], [5.69, 7.557, 10.703], [8.999, 10.402, 8.4], [2.305, 1.253, 7.739], [5.102, 9.936, 11.308], [0.942, 1.291, 5.393], [7.701, 0.554, 7.698], [5.988, 5.991, 8.691], [3.509, 1.893, 8.646], [4.619, 5.426, 15.719], [7.042, 3.376, 13.508], [3.695, 5.393, 12.176], [0.524, 9.231, 5.522], [7.6, 7.48, 13.677], [6.202, 8.8, 11.57], [10.49, 10.074, 14.824], [8.339, 3.732, 8.469], [10.134, 8.481, 14.859], [3.242, 3.494, 8.655], [4.696, 9.592, 7.212], [5.389, 7.23, 6.442], [7.774, 2.646, 6.093], [4.857, 0.524, 6.51], [4.173, 8.086, 7.119], [7.63, 9.271, 11.023], [3.883, 7.493, 8.613], [3.593, 0.827, 5.527], [9.073, 3.762, 9.922], [6.487, 1.707, 16.946], [9.225, 9.398, 10.927], [1.544, 5.079, 7.481], [6.196, 0.616, 5.612], [8.111, 3.004, 10.982], [1.137, 5.989, 10.733], [9.928, 7.964, 10.309], [0.556, 6.672, 5.754], [9.399, 0.184, 9.924], [0.567, 7.665, 13.713], [10.387, 0.167, 5.88], [2.803, 8.039, 6.259], [2.924, 4.26, 7.25], [1.487, 2.704, 16.939], [10.269, 0.291, 7.49], [5.262, 3.738, 21.335], [8.811, 2.03, 21.58], [6.388, 5.499, 22.709], [7.729, 8.52, 17.901], [2.114, 7.245, 23.686], [5.367, 7.23, 21.065], [9.61, 6.186, 18.413], [2.075, 7.196, 19.856], [6.531, 3.789, 18.457], [2.849, 2.564, 13.586], [6.383, 1.973, 19.539], [8.831, 8.86, 21.668], [9.799, 1.997, 23.464], [8.491, 0.827, 17.79], [0.952, 5.536, 20.307], [6.387, 1.999, 22.716], [8.585, 3.746, 23.81], [3.443, 8.997, 23.647], [7.276, 7.251, 22.091], [2.619, 1.673, 17.472], [8.104, 10.529, 20.028], [2.114, 10.743, 23.69], [4.325, 9.039, 21.773], [7.277, 3.748, 22.091], [0.454, 5.962, 16.921], [8.583, 7.241, 23.806], [7.757, 7.212, 20.069], [5.869, 5.748, 18.411], [2.89, 10.718, 21.818], [9.849, 4.424, 16.214], [9.801, 5.497, 23.451], [9.48, 2.188, 14.76], [2.131, 3.867, 19.912], [3.439, 1.995, 23.637], [0.362, 3.739, 22.748], [3.237, 8.95, 19.961], [7.277, 10.749, 22.094], [8.899, 5.524, 21.706], [2.91, 7.192, 21.811], [8.582, 10.743, 23.817], [0.361, 7.244, 22.75], [0.361, 10.743, 22.759], [6.386, 8.999, 22.718], [1.074, 5.492, 24.524], [4.412, 5.501, 21.825], [4.336, 1.975, 21.822], [2.591, 10.757, 19.25], [9.469, 4.877, 19.831], [4.5, 1.816, 16.55], [3.205, 2.074, 20.011], [9.799, 8.997, 23.46], [9.093, 8.665, 19.601], [3.441, 5.499, 23.636], [8.529, 8.39, 14.645], [0.637, 10.936, 19.567], [1.724, 2.87, 15.333], [0.086, 3.299, 9.863], [2.86, 6.563, 12.922], [3.969, 5.536, 17.549], [5.325, 10.775, 21.37], [1.074, 1.997, 24.533], [9.592, 1.594, 19.405], [8.604, 3.373, 18.448], [0.06, 2.119, 17.378], [3.517, 5.45, 19.772], [2.113, 3.744, 23.684], [1.072, 8.991, 24.531], [0.434, 8.23, 19.747], [8.674, 2.669, 16.503], [4.502, 2.894, 14.804], [2.242, 9.58, 17.545], [2.833, 3.846, 21.824], [6.641, 10.961, 18.55], [10.061, 6.114, 11.685], [6.335, 8.361, 13.13], [8.547, 7.12, 12.448], [3.584, 9.082, 16.463], [4.789, 7.828, 17.404], [0.216, 3.212, 19.92], [4.585, 3.561, 17.775], [8.226, 1.14, 12.744], [2.815, 7.996, 15.132], [1.843, 4.153, 17.713], [4.71, 10.739, 17.987], [1.688, 4.187, 10.343], [0.158, 3.95, 14.52], [7.06, 6.172, 14.466], [9.998, 0.832, 13.464], [4.044, 10.591, 15.489], [6.004, 4.605, 14.642], [2.251, 6.701, 17.84], [0.976, 1.841, 12.995], [7.424, 4.412, 20.189], [2.797, 3.992, 12.147], [5.015, 5.067, 13.006], [5.916, 9.293, 19.53], [6.308, 7.681, 18.735]]}, "run_times": ["melt and quench of 2 cells with the learned potential PET-MAD, 64 runs (169 atoms): 2,224 to 4,476 s each on 4 vCPUs (AMD EPYC, Intel Xeon).", "r²SCAN relaxation, 128 runs (169 atoms): 119 to 1,225 s each on 16 vCPUs (AMD EPYC, Intel Xeon).", "HSE06 single point, 4 runs (169 atoms): 440 to 830 s each on 16 vCPUs (AMD EPYC, Intel Xeon)."]}